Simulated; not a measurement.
{"formula": "Sm3Pt7Sb4", "space_group": "C2/m", "property": "Mössbauer parameters", "of": {"nucleus": "121Sb"}, "method": {"name": "r²SCAN", "program": "our DFT code", "known_error": "In our tests its isomer shifts missed 16 measured ones by 0.5 mm/s on average, and its quadrupole couplings missed 83 measured ones of various elements, three of them Sb's, by 10% in the median."}, "notes": ["The parameters are for atoms at rest. Velocities are for the γ ray of 37.13 keV. The coupling is eQVzz, for the ground level's tabulated quadrupole moment Q of −543 mb (Stone, IAEA, INDC(NDS)-0833, 2021). A site's number counts its element's sites in the structure's order.", "The isomer shift is against InSb, from the density at the nucleus by a straight line that is fitted to the measured shifts of 16 sites. In our tests that line put InSb itself at +0.47 mm/s, and not at zero. How well it ranks similar crystals hasn't been tested. Any hyperfine field from the 4f moments of Sm is left out.", "Spin–orbit coupling is left out, which can move the gradients at and beside Pt and Sb. In our tests it moved some heavy elements' by next to nothing, and Bi's in Bi₂Se₃ by over half.", "The remaining notes are on the crystal's structure and ground state.", "Sm is calculated as trivalent, with its 4f electrons held in the core, so their moment and levels are left out. Its PAW file is pslibrary's, regenerated with an added f projector that was set by agreement with VASP.", "The ground state's values with spin–orbit coupling are our DFT code's without it, plus the changes that VASP finds in r²SCAN, since our DFT code can't add it with our PAW files that hold 4f electrons in the core."], "values": {"sites": {"Sb1": {"isomer_shift_mm_per_s": 0.86, "quadrupole_coupling_mm_per_s": -6.18, "Vzz_1e21_V_per_m2": 14.1, "asymmetry": 0.73, "Vzz_axis": "at 54° to its shortest bond (to Pt)"}, "Sb2": {"isomer_shift_mm_per_s": 1.94, "quadrupole_coupling_mm_per_s": -3.99, "Vzz_1e21_V_per_m2": 9.11, "asymmetry": 0.49, "Vzz_axis": "towards a neighbouring Pt"}}, "mean_isomer_shift_mm_per_s": 1.4}, "structure": {"cell": {"a": 16.586, "b": 4.272, "c": 10.471, "beta": 128.99}, "sites": [["Sm", "2a", 0, 0, 0], ["Sm", "4i", 0.3288, 0, 0.3152], ["Pt", "2c", 0, 0, 0.5], ["Pt", "4i", 0.1228, 0, 0.8447], ["Pt", "4i", 0.33, 0, 0.7294], ["Pt", "4i", 0.4832, 0, 0.6735], ["Sb", "4i", 0.1395, 0, 0.409], ["Sb", "4i", 0.3283, 0, 0.9742]], "relaxed_in": "r²SCAN", "starting_structure": "a measured one from the Crystallography Open Database"}, "ground_state": {"method": "r²SCAN", "program": "our DFT code", "energy_above_hull_meV_per_atom": 29, "magnetic_order_without_4f_moments": "none"}, "notes_on_the_results": {"notes": ["By Löwdin's projections, Sb1's valence shell holds 1.62 s and 3.49 p electrons, of which the p orbital along the axis of Vzz holds 1.08 electrons, and the two across it 1.20 each on average; Sb2's valence shell holds 1.54 s and 3.52 p electrons, of which the p orbital along the axis of Vzz holds 1.14 electrons, and the two across it 1.19 each on average. These counts move charge from anions to cations, so they compare only between sites with like neighbours, and to about 0.03 electron. In our tests an imbalance of under 0.2 electron followed the gradient poorly. In a few test crystals an s electron was worth about −19 mm/s of shift, and a p electron +1."]}, "run_times": {"this_property": ["Our DFT code, r²SCAN single point with electric field gradients, 2 runs (14 atoms): 20 s (648 k-points) and 22 s (324 k-points) on 16 vCPUs (AMD EPYC).", "Our DFT code, r²SCAN single point (14 atoms, 324 k-points): 29 s on 16 vCPUs (AMD EPYC).", "Together these used 19 vCPU-minutes."]}}